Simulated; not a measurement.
{"formula": "Ba6Au5As", "space_group": "Immm", "property": "electric field gradients and quadrupole couplings", "method": {"name": "r²SCAN", "program": "dft", "known_error": "These runs use's own PAW data, which differ from the ground state's."}, "notes": ["The gradients are for atoms at rest. Vzz is the tensor's principal value of largest size. A coupling is the size of eQVzz/h, for the isotope's tabulated quadrupole moment Q (Stone, IAEA, INDC(NDS)-0833, 2021). A site's number counts its element's sites in the structure's order.", "Spin–orbit coupling is left out, which can move the gradients at and beside Au. In our tests it moved some heavy elements' by next to nothing, and Bi's in Bi₂Se₃ by over half."], "caution": "Some of these results are doubtful; see the notes after them.", "structure": {"cell": {"a": 5.624, "b": 7.98, "c": 17.036}, "sites": [["Ba", "4g", 0, 0.258, 0], ["Ba", "8l", 0, 0.2469, 0.3361], ["Au", "2b", 0, 0.5, 0.5], ["Au", "4i", 0, 0, 0.1671], ["Au", "4j", 0.5, 0, 0.3257], ["As", "2c", 0.5, 0.5, 0]], "relaxed_in": "r²SCAN", "starting_structure": "a calculated one from the Alexandria database"}, "values": {"sites": {"Ba1": {"Vzz_1e21_V_per_m2": 4.49, "asymmetry": 0.83, "isotope": "137Ba", "quadrupole_coupling_size_MHz": 25.6, "highest_NQR_line_MHz": 14.2}, "Ba2": {"Vzz_1e21_V_per_m2": -4.06, "asymmetry": 0.16, "isotope": "137Ba", "quadrupole_coupling_size_MHz": 23.2, "highest_NQR_line_MHz": 11.6}, "Au1": {"Vzz_1e21_V_per_m2": 11.2, "asymmetry": 0.73, "Vzz_axis": "along b", "isotope": "197Au", "quadrupole_coupling_size_MHz": 148, "highest_NQR_line_MHz": 80.5}, "Au2": {"Vzz_1e21_V_per_m2": -2.35, "asymmetry": 0.1, "Vzz_axis": "along c", "isotope": "197Au", "quadrupole_coupling_size_MHz": 31.1, "highest_NQR_line_MHz": 15.6}, "Au3": {"Vzz_1e21_V_per_m2": 4.67, "asymmetry": 0.63, "Vzz_axis": "along c", "isotope": "197Au", "quadrupole_coupling_size_MHz": 61.8, "highest_NQR_line_MHz": 32.9}, "As": {"Vzz_1e21_V_per_m2": -0.72, "asymmetry": 0.19, "isotope": "75As", "quadrupole_coupling_size_MHz": 5.41, "highest_NQR_line_MHz": 2.72}}}, "ground_state": {"method": "r²SCAN", "program": "dft", "energy_above_hull_meV_per_atom": 43, "magnetic_order": "none"}, "notes_on_the_results": {"notes": ["At Au2, a coarser mesh of k-points changes the gradient by 13%.", "At Au3, a coarser mesh of k-points changes the gradient by 6%.", "By Löwdin's projections in the DFT code, Au1's d orbitals hold 9.74 electrons, and dxy + dx²−y² − (dxz + dyz)/2 − dz² is −0.01, with z along the axis of Vzz; Au2's d orbitals hold 9.73 electrons, and dxy + dx²−y² − (dxz + dyz)/2 − dz² is 0.00, with z along the axis of Vzz; Au3's d orbitals hold 9.74 electrons, and dxy + dx²−y² − (dxz + dyz)/2 − dz² is 0.00, with z along the axis of Vzz. These counts move charge from anions to cations, so they compare only between sites with like neighbours, and to about 0.03 electron. A positive imbalance makes Vzz more positive, but uneven p orbitals, which aren't counted, often outweigh it.", "The gradient at Au1, Au2 and Au3 is less sure than the known error says. Those of linear gold(I) were 11 to 38% too small, and those of square-planar gold(III) up to 1.9 mm/s off, most of all where the measured one is near zero.", "At Ba1, Ba2 and As, a coarser mesh of k-points may change the gradient by up to a quarter, or by 0.04 × 10²¹ V/m² where it is small.", "Where the asymmetry is near 1, Vzz's sign and axis say little."]}, "run_times": {"this_property": ["r²SCAN single point with electric field gradients (12 atoms, 480 k-points): 58 s on 4 vCPUs (Intel Xeon).", "r²SCAN single point with electric field gradients on a coarser k-mesh as a check (12 atoms, 243 k-points): 52 s on 4 vCPUs (Intel Xeon).", "r²SCAN single point (12 atoms, 243 k-points): 17 s on 16 vCPUs (AMD EPYC).", "Together these used 12 vCPU-minutes."]}}